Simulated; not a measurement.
{"formula": "C15H16INORu", "space_group": "P-1", "property": "Bader charges", "method": {"name": "r²SCAN+rVV10, with Bader's analysis of the density", "program": "our DFT code", "known_error": "In our tests on over 100 crystals, our DFT code's and VASP's mean charges of an element differed by 0.01 e in the median, and by about 0.3 e at most, in perchlorates, where our DFT code's match a calculation with all the electrons."}, "notes": ["Sites are numbered by element in the order of the structure's list, and are given only where an element's atoms differ by 0.05 e or more.", "A Bader charge is not an oxidation state: in a salt it's usually smaller, and in an alloy it also counts how the atoms share the space.", "Our own script averages the atoms' charges, and gives any maximum of the density on a bond between two like atoms of a non-metal or metalloid to those atoms.", "The values leave out spin–orbit coupling.", "The remaining notes are on the crystal's structure and ground state.", "In a crystal of molecules, the gap in r²SCAN+rVV10 was typically 35 to 45% narrower than by G₀W₀ in our tests."], "values": {"mean_charges_e": {"N": -1.29, "H": 0.06, "Ru": 0.83, "C": 0.08, "O": -1.23, "I": -0.48}, "charges_of_unlike_sites_e": {"H1": 0.09, "H2": 0.1, "H3": 0.11, "H4": 0.0, "H5": 0.04, "H6": 0.09, "H7": 0.09, "H8": 0.01, "H9": 0.11, "H10": 0.08, "H11": 0.04, "H12": 0.03, "H13": 0.09, "H14": 0.02, "H15": 0.01, "H16": 0.01, "C1": -0.16, "C2": -0.04, "C3": 0.49, "C4": -0.14, "C5": -0.1, "C6": -0.02, "C7": -0.13, "C8": -0.11, "C9": 0.0, "C10": -0.03, "C11": 0.11, "C12": -0.02, "C13": 0.49, "C14": -0.02, "C15": 0.92}, "mean_basin_volumes_Å3": {"N": 12.3, "H": 6.5, "Ru": 15.8, "C": 9.6, "O": 20.1, "I": 51.4}}, "structure": {"cell": {"a": 8.322, "b": 9.063, "c": 10.439, "alpha": 82.63, "beta": 86.34, "gamma": 63.82}, "sites": [["N", "2i", 0.121, 0.0517, 0.2001], ["H", "2i", -0.0062, 0.7251, 0.0885], ["H", "2i", 0.0619, 0.1854, 0.5429], ["H", "2i", 0.0959, 0.455, 0.801], ["H", "2i", 0.1229, 0.9243, 0.549], ["H", "2i", 0.177, 0.6571, 0.8666], ["H", "2i", 0.2048, 0.5338, 0.2931], ["H", "2i", 0.2405, 0.0035, 0.8573], ["H", "2i", 0.2658, 0.7604, 0.4609], ["H", "2i", 0.3022, 0.3085, 0.5044], ["H", "2i", 0.3172, 0.6714, 0.1008], ["H", "2i", 0.3256, 0.7449, 0.8208], ["H", "2i", 0.3553, 0.8317, 0.5754], ["H", "2i", 0.3846, 0.8865, 0.1708], ["H", "2i", 0.3911, 0.4312, 0.7477], ["H", "2i", 0.4196, 0.4634, 0.5786], ["H", "2i", 0.5108, 0.5447, 0.6842], ["Ru", "2i", 0.202, 0.2146, 0.2776], ["C", "2i", 0.0243, 0.5317, 0.716], ["C", "2i", 0.0307, 0.8148, 0.1211], ["C", "2i", 0.0535, 0.9155, 0.8112], ["C", "2i", 0.0615, 0.2743, 0.4634], ["C", "2i", 0.0701, 0.6464, 0.6362], ["C", "2i", 0.1, 0.0341, 0.8483], ["C", "2i", 0.1376, 0.4599, 0.3327], ["C", "2i", 0.1881, 0.3428, 0.4441], ["C", "2i", 0.1993, 0.7465, 0.7953], ["C", "2i", 0.2087, 0.7849, 0.1279], ["C", "2i", 0.2245, 0.6825, 0.6612], ["C", "2i", 0.243, 0.8068, 0.5554], ["C", "2i", 0.2474, 0.9051, 0.1675], ["C", "2i", 0.397, 0.5198, 0.6683], ["C", "2i", 0.4228, 0.0456, 0.322], ["O", "2i", 0.4377, 0.0565, 0.6443], ["I", "2i", 0.3241, 0.2867, 0.0395]], "relaxed_in": "r²SCAN+rVV10", "starting_structure": "a measured one from the Crystallography Open Database"}, "ground_state": {"method": "r²SCAN+rVV10", "program": "our DFT code", "energy_above_hull_meV_per_atom": 162, "magnetic_order": "none"}, "notes_on_the_results": {"notes": ["The remaining notes are on the crystal's structure and ground state.", "Its volume ends 7% smaller than in the measured structure from which it began. The calculation leaves out thermal and zero-point expansion."]}, "run_times": {"this_property": ["Our DFT code, r²SCAN+rVV10 single point with Bader charges (70 atoms, 60 k-points): 72 s on 16 vCPUs (Intel Xeon)."]}}